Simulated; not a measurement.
{"formula": "MoTe2", "space_group": "R3m", "property": "point defect", "of": {"defect": "Ta on Mo's site"}, "method": {"name": "HSE06 supercell at one k-point, with the atoms held where r²SCAN+rVV10 left them after a search in PBEsol, and corrected for its size", "program": "VASP 6.6.1, with our DFT code for the band gap and the permittivities, and pydefect 0.10.1 for the correction", "known_error": "Only two deep acceptors' levels were checked, which were 0.06 and 0.13 eV deeper than measured."}, "notes": ["Charges from +1 to −1 were calculated, in a supercell of 48 atoms whose images lie 10.8 Å apart. There, at one mean-value k-point, away from Γ, VASP relaxed seven defect structures with PBEsol, and then, with r²SCAN+rVV10, the best at each charge that the defect held. A relaxation stops, often at its first step in the second functional, once it is predicted to gain under 4 meV more in the first or 8 meV in the second, and that gain is counted. One that runs out of steps may have up to 50 meV left. The size correction (after Kumagai and Oba) uses a static permittivity of 9 to 20 by axis.", "Where Ta has a partly filled d or f shell, its levels are less sure, since its structures and spins are r²SCAN's, and a hybrid too can misplace such a shell.", "Only the nearest neighbours are listed, so longer bonds may be left out.", "The remaining notes are on the crystal's structure and ground state.", "Without spin–orbit coupling, a narrow gap in r²SCAN+rVV10 of a compound of Sb, Te, Hg or Tl can be too wide as well as too narrow."], "caution": "Some of these results are doubtful; see the notes after them.", "structure": {"cell": {"a": 3.546, "c": 21.336}, "sites": [["Mo", "3a", 0, 0, 0], ["Te", "3a", 0, 0, 0.2494], ["Te", "3a", 0, 0, 0.4174]], "relaxed_in": "r²SCAN+rVV10", "starting_structure": "a calculated one from the Alexandria database"}, "values": {"host_band_gap_eV": 1.25, "stable_charges": [0, -1], "transition_levels": [{"charges": "0/-1", "above_valence_band_eV": null, "below_conduction_band_eV": null}]}, "ground_state": {"method": "r²SCAN+rVV10", "program": "our DFT code", "energy_above_hull_meV_per_atom": 0, "magnetic_order": "none"}, "notes_on_the_results": {"notes": ["VASP then ran HSE06 on two of the defect's structures and on the perfect cell, with the atoms held. Those are the states that were stable in r²SCAN or might become so, and the hybrid hasn't tested any other charge. The valence-band top is the perfect cell's highest level, moved by r²SCAN's step from its k-point to the true top, and the gap of 1.2 eV is HSE06's by our DFT code. These values leave out spin–orbit coupling, which narrows the ground state's gap by 0.02 eV.", "A carrier is widely spread in the hybrid. In so small a cell its exchange with itself and the size correction then make its level too deep, so that isn't settled. In our tests such acceptors came out 0.15 to 0.35 eV deeper than measured.", "As the Fermi level rises through the gap, the defect's charge goes from 0 to −1. (0/−1) isn't settled, and came out 0.15 eV above the valence-band top and 1.09 eV below the conduction-band bottom. No positive state was found to be stable in the gap.", "Counting from the valence-band top, the study from r²SCAN+rVV10's energies, in the same gap, has (0/−1) shallow, about 0.078 eV from the valence-band top by a hydrogen-like model.", "At a charge of 0, with one unpaired electron and 49% of the atoms' spin on two Mo, it has 6 Te at 2.76 Å, where Mo had 6 Te at 2.72 Å. At a charge of −1, it has 6 Te at 2.77 Å, where Mo had 6 Te at 2.72 Å.", "At a charge of 0 a carrier has a wide orbital, which in so small a cell gains up to 0.11 eV too much by exchange with itself, so it may be bound that much less."]}, "run_times": {"this_property": ["Our DFT code, r²SCAN single point, 2 runs (3 atoms): 6 s (196 k-points) and 7 s (578 k-points) on 4 vCPUs (AMD EPYC).", "Our DFT code, r²SCAN single point with band energies, 3 runs (3 atoms): from 7 s (196 k-points, bands at 95 k-points) to 7 s (256 k-points, bands at 4 k-points) on 4 vCPUs (AMD EPYC), summing to 21 s.", "Our DFT code, HSE06 single point with band energies (3 atoms, 256 k-points, bands at 4 k-points): 49 s on 16 vCPUs (AMD EPYC).", "Our DFT code, r²SCAN DFPT Γ-point phonons, permittivity and Born charges with their ground state (3 atoms, 338 k-points, further k-points of its own for the field's response): 42 s on 4 vCPUs (AMD EPYC).", "pydefect, finite-size charge corrections, 8 runs: 2 to 5 s each on 4 vCPUs, summing to 27 s.", "Its runs, timed or not, include those on the perfect crystal, and the semilocal search for the defect's structures."]}}